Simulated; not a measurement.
{"film": "amorphous Ga–Zn oxide (Ga:Zn = 5:1)", "defect": "one added Cl", "method": "Plane-wave PAW DFT in our DFT code, at the one k-point (¼, ¼, ¼) and at the film's own fixed lattice. r²SCAN found the structures, with the middle of a smooth cutoff at 330 eV in the searches and then at 540 eV. HSE06, DD-PBE0 and HISS are single points at those structures, at 510 eV. DD-PBE0 has 1/ε∞ = 0.309 of exact exchange, by the film's calculated ε∞, and HISS is a double range-separated hybrid. An even number of electrons was relaxed without spin, and then tested for a lower magnetic state in r²SCAN, but not in the hybrids. \"HSE06, relaxed\" is no single point, but has each structure converged again in HSE06. At each charge DFT relaxed starting structures about the site. Where a first round of those gave a form of the wanted sort, with an even number of electrons, a learned potential proposed more. The lowest form of that sort was taken, which needn't be the lowest in the cell. Where hops were searched, it then settled, step by step, into any lower minimum that it reaches with its charge kept, either over less than 0.2 eV or, if that minimum is no hop away, by a way no higher than its lowest hop. The film wasn't annealed about it. Only the ion Cl⁻ was searched, between the film's atoms or in the place of an O that it pushes out. The first starts lay within about 3.5 Å of the chosen O, and were followed wherever they relaxed to. A formation energy has the Fermi level at the same method's conduction edge, counts Cl from ½Cl₂ at rest, and has Kumagai and Oba's correction for a charge's images. A site that has no such form, as one that traps nothing, has no value. Two sites that lead to one form count once. Each quantity is over the sites that have it in all the methods shown, if there are at least four, and a method that lacks over a fifth of its sites isn't shown. Any groups are by the metals about the defect's anion, or for a level or a filling about the O that was taken out.", "film's_making": "The film is modelled by 8 cubic, periodic and stoichiometric cells of 174 atoms, with no surface and no hydrogen of their own. A learned potential cooled each from a melt, at 10 K/ps from 1,900 to 700 K, at no pressure. r²SCAN relaxed the cells to zero pressure, though a cube keeps a shear stress of about 1 GPa, and aged them: it put a vacancy (neutral, and +2) or a proton at each O, or a hydride beside each metal atom, relaxed, undid that and relaxed again, and kept any form that was over 0.04 eV lower with no O–O or metal–metal bond. A wider search can still find lower ones. A sputtered or ALD film isn't made so, and its structure may differ.", "known_errors": {"levels": "At 30 sites of ten such defects in three compositions, r²SCAN's search was repeated with up to twice the starts and other random shakes. Of their 55 forms, 51 kept their energy within 0.05 eV. The other four differed by 0.3 to 0.5 eV (20 to 35% of r²SCAN's mean gap), two each way, so a search can miss a lower form. In cells four times as large, relaxed again in r²SCAN at the lower cutoff and with no new search, 55 formation energies moved by 0.13 eV, and 39 levels by 0.12 (root mean squares; both about 9% of that gap). Those of charged added O, of two holes and of two trapped electrons moved by up to 0.5. At the same structures, 16 r²SCAN levels differed in VASP by 0.04 eV, and 47 formation energies by 0.08 (root mean squares; 3 and 6% of that gap)."}, "lab_check": {"levels": "No energy or level of this defect in an amorphous film was compared with a measurement, so those and their trends with composition are unchecked. In crystals, the enthalpies of making ZnCl₂, GaCl₃ and InCl₃ from their metals' oxides and Cl₂, with O₂ given off, were compared with measured ones, at 298 K and with r²SCAN's harmonic modes. HSE06's were 0.06 eV off for each Cl (a root mean square; 25% of these small enthalpies), within our bar of 0.2 eV, r²SCAN's 28%, DD-PBE0's 24% and HISS's 9%. HSE06's changes between metals were off by 12% of the measured changes, within our bar of 50%. None has dispersion, which would lower these open crystals, so errors may cancel there. HSE06's gap of amorphous InGaZnO₄ is 21% under measured ones, and DD-PBE0's and HISS's are 8 to 9% over."}, "density_g/cm³": 5.2, "sites": "8 in 8 cells, each an O that was chosen at random, apart from its cell's others", "of_which_had_their_hops_searched,_and_so_could_settle_lower": 8, "mean_gap_eV": {"r²SCAN": 2.2, "HSE06": 3.41, "DD-PBE0": 4.72, "HISS": 4.39, "HSE06, relaxed": 3.44}, "the formation energy at charge −1, in eV": {"sites": 8, "mean": {"r²SCAN": -1.22, "HSE06": -1.13, "DD-PBE0": -1.76, "HISS": -1.69, "HSE06, relaxed": -1.15}, "standard_deviation": {"r²SCAN": 0.23, "HSE06": 0.23, "DD-PBE0": 0.24, "HISS": 0.29, "HSE06, relaxed": 0.23}, "least": {"r²SCAN": -1.68, "HSE06": -1.6, "DD-PBE0": -2.25, "HISS": -2.28, "HSE06, relaxed": -1.62}, "most": {"r²SCAN": -1.03, "HSE06": -0.89, "DD-PBE0": -1.48, "HISS": -1.29, "HSE06, relaxed": -0.92}}}